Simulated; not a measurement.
{"formula": "GdRh3", "space_group": "P6_3/mmc", "property": "Bader charges", "method": {"name": "r²SCAN, with Bader's analysis of the density", "program": "our DFT code", "known_error": "In our tests on over 100 crystals, our DFT code's and VASP's mean charges of an element differed by 0.01 e in the median, and by about 0.3 e at most, in perchlorates, where our DFT code's match a calculation with all the electrons."}, "notes": ["Sites are numbered by element in the order of the structure's list, and are given only where an element's atoms differ by 0.05 e or more.", "A Bader charge is not an oxidation state: in a salt it's usually smaller, and in an alloy it also counts how the atoms share the space.", "Our own script averages the atoms' charges, and gives any maximum of the density on a bond between two like atoms of a non-metal or metalloid to those atoms.", "Electrons between the atoms, as in an electride, count as an atom's unless the density has a maximum there.", "The remaining notes are on the crystal's structure and ground state.", "r²SCAN can choose the wrong magnetic order in a metal."], "values": {"mean_charges_e": {"Gd": 1.58, "Rh": -0.53}, "charges_of_unlike_sites_e": {"Gd1": 1.67, "Gd2": 1.54, "Rh1": -0.71, "Rh2": -0.33, "Rh3": -0.4, "Rh4": -0.55}, "mean_basin_volumes_Å3": {"Gd": 16.5, "Rh": 17.5}}, "structure": {"cell": {"a": 5.239, "c": 17.425}, "sites": [["Gd", "2c", "1/3", "2/3", 0.25], ["Gd", "4f", "1/3", "2/3", 0.0421], ["Rh", "2a", 0, 0, 0], ["Rh", "2b", 0, 0, 0.25], ["Rh", "2d", "1/3", "2/3", 0.75], ["Rh", "12k", 0.1671, 0.3342, 0.6269]], "relaxed_in": "r²SCAN", "starting_structure": "a calculated one from the Materials Project"}, "ground_state": {"method": "r²SCAN", "program": "our DFT code", "energy_above_hull_meV_per_atom": 0, "magnetic_order": "ferromagnetic"}, "run_times": {"this_property": ["Our DFT code, r²SCAN single point with Bader charges (24 atoms, 300 k-points, spin-polarised): 2.1 min on 16 vCPUs (AMD EPYC)."]}}